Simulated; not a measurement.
{"material": "amorphous Al₂Ti₂O₇ on Si", "family": "amorphous insulators on silicon, germanium and other cubic channels", "design": {"channel": "Si", "host": "Ti", "guest": "Al", "share": 0.5, "nitrogen": 0}, "what": "one periodic stack of amorphous Al₂Ti₂O₇ and Si(001), with two interfaces", "formula": "Al22Ti22O93Si88", "method": "A stack is periodic, with two abrupt interfaces on Si(001), and has no native oxide, interlayer, hydrogen or fixed charge. The insulator has just enough extra anions to take the electrons of the faces' cut bonds. The insulator was melted and quenched between the faces by the learned potential PET-MAD, with every mass set to 25 u, under restraints that keep the channel whole, its back bonds free of anions, the anions apart and the film unpolarised. Then r²SCAN relaxed it for up to about eight steps at one k-point, with the channel's inner planes held, and lined up the two sides by the potentials at their atoms. The insulator's edges are medians over 6 cells of the glass alone, which PET-MAD quenched and r²SCAN relaxed. They are from PBE0 with 1/ε∞ of exact exchange, in one snapshot of PET-MAD's zero-point and 300 K vibrations. The channel's edges are HSE06's at r²SCAN's lattice, with the valence edge raised as spin–orbit coupling raises r²SCAN's. The code is our DFT code, but for the channel's lattice and spin–orbit shift and the glass's ε∞, which are VASP's.", "check_against_measurements": {"summary": "This method failed its check, against internal photoemission from one group on 12 channels and photoemission from seven groups on silicon. Between channels, a change in the insulator's conduction edge over the channel's valence edge was 0.68 eV off (root mean square), where 0.5 was allowed and predicting no change gives 0.70. A change of insulator was 0.69 eV off for electrons, against 0.64, and 0.87 for holes, against 0.92. Without silica, both were about twice as far off as predicting no change. Against internal photoemission, the conduction edges of insulators other than silica lay 0.5 eV too low on silicon, on average, and 0.5 eV too high on germanium. Barriers for holes were 0.7 eV too high on average, and Al₂O₃'s and HfO₂'s on silicon 0.9 to 2.3 eV too high. Nine of the alloy channels weren't compared, SiGe among them. The channel's gap, which the barrier for electrons subtracts, is unchecked, as are the density, the permittivity and the bonds.", "properties": {}}, "caveats": ["The potential feels no long-range field, and it sets where the ions near the interface end up, and so the interface's dipole. Melting eight pairs again in r²SCAN moved their mean barriers by up to 0.7 eV, and the standard errors leave that out.", "A stack has a gap if r²SCAN gives it over 0.3 eV at its one k-point. The others are averaged in, and the mean is unsound if they are the majority.", "By our own rule, a cell is partly crystallised if its cations' strongest Bragg peak is over half a perfect crystal's. Glassy ones have 0.15 to 0.4 of it, and some lie between.", "The hybrid's gaps of these glasses can miss those of real films by about 2 eV either way. Silica's is 9.9 eV against a measured 8.9 (Afanas'ev and Stesmans, 2000)."], "against_photoemission": "This very pair wasn't compared. In the check's Al₂O₃ on Si, the insulator's conduction edge over the channel's valence edge is 1.37 eV below the median of 4 series of measurements (whose values span 0.6 eV), and the barrier for holes is 1.87 eV above the median of 6 series of measurements (whose values span 1.0 eV). In the check's Al₂Hf₂O₇ on Si, the insulator's conduction edge over the channel's valence edge is 0.76 eV below one group's measured value, and the barrier for holes is 1.77 eV above one group's measured value. In the check's AlLaO₃ on Si, the insulator's conduction edge over the channel's valence edge is within 0.1 eV of one group's measured value, and the barrier for holes is 0.36 eV above what follows from that group's gap of the insulator. In the check's TiO₂ on Si, the barrier for holes is 1.13 eV above one group's measured value. This design may miss by another amount.", "this_stack": {"electron_barrier_ev": null, "hole_barrier_ev": null, "r2scan_gap_at_one_k_point_ev": 0.021}, "mean_of_all_stacks": {"electron_barrier_ev": null, "hole_barrier_ev": null, "percent_with_a_gap": 10.0}, "partly_crystallised": false, "strongest_bragg_peak_of_the_cations": 0.276, "mean_atom_of_the_channel_faces": {"bonds_to_insulator_anions": 2.0, "bonds_to_insulator_cations": 0.0, "bonds_along_the_face": 0.0, "share_with_under_four_bonds": 0.0}, "largest_force_left_ev_angstrom": 0.155, "quench_ps": 13.8, "structure_from_learned_potential": {"lattice_angstrom": [[10.88, 0.0, 0.0], [0.0, 10.88, 0.0], [0.0, 0.0, 30.861]], "sites_fractional": [["Si", 0.0243, 0.0155, 0.4465], ["Si", 0.2376, 0.2142, 0.44], ["Si", 0.0248, 0.5221, 0.4441], ["Si", 0.2244, 0.7367, 0.4417], ["Si", 0.5228, 0.0167, 0.4406], ["Si", 0.7258, 0.2285, 0.4409], ["Si", 0.5136, 0.5266, 0.4448], ["Si", 0.7224, 0.731, 0.443], ["Si", 0.1283, 0.3713, 0.4009], ["Si", 0.3759, 0.1144, 0.3946], ["Si", 0.1193, 0.8761, 0.3971], ["Si", 0.3729, 0.6295, 0.399], ["Si", 0.6184, 0.3768, 0.3993], ["Si", 0.8779, 0.1226, 0.4006], ["Si", 0.6253, 0.8722, 0.3965], ["Si", 0.8724, 0.6227, 0.4003], ["Si", 0.9992, 0.2509, 0.355], ["Si", 0.2476, 0.994, 0.3518], ["Si", 0.9947, 0.7485, 0.3538], ["Si", 0.2508, 0.4984, 0.3547], ["Si", 0.4976, 0.2511, 0.3532], ["Si", 0.7538, 0.9994, 0.354], ["Si", 0.4972, 0.7507, 0.3529], ["Si", 0.7491, 0.4975, 0.3545], ["Si", 0.125, 0.125, 0.3085], ["Si", 0.375, 0.375, 0.3085], ["Si", 0.125, 0.625, 0.3085], ["Si", 0.375, 0.875, 0.3085], ["Si", 0.625, 0.125, 0.3085], ["Si", 0.875, 0.375, 0.3085], ["Si", 0.625, 0.625, 0.3085], ["Si", 0.875, 0.875, 0.3085], ["Si", 0.0, 0.0, 0.2644], ["Si", 0.25, 0.25, 0.2644], ["Si", 0.0, 0.5, 0.2644], ["Si", 0.25, 0.75, 0.2644], ["Si", 0.5, 0.0, 0.2644], ["Si", 0.75, 0.25, 0.2644], ["Si", 0.5, 0.5, 0.2644], ["Si", 0.75, 0.75, 0.2644], ["Si", 0.125, 0.375, 0.2203], ["Si", 0.375, 0.125, 0.2203], ["Si", 0.125, 0.875, 0.2203], ["Si", 0.375, 0.625, 0.2203], ["Si", 0.625, 0.375, 0.2203], ["Si", 0.875, 0.125, 0.2203], ["Si", 0.625, 0.875, 0.2203], ["Si", 0.875, 0.625, 0.2203], ["Si", 0.0, 0.25, 0.1763], ["Si", 0.25, 0.0, 0.1763], ["Si", 0.0, 0.75, 0.1763], ["Si", 0.25, 0.5, 0.1763], ["Si", 0.5, 0.25, 0.1763], ["Si", 0.75, 0.0, 0.1763], ["Si", 0.5, 0.75, 0.1763], ["Si", 0.75, 0.5, 0.1763], ["Si", 0.125, 0.125, 0.1322], ["Si", 0.375, 0.375, 0.1322], ["Si", 0.125, 0.625, 0.1322], ["Si", 0.375, 0.875, 0.1322], ["Si", 0.625, 0.125, 0.1322], ["Si", 0.875, 0.375, 0.1322], ["Si", 0.625, 0.625, 0.1322], ["Si", 0.875, 0.875, 0.1322], ["Si", 0.9934, 0.0064, 0.0878], ["Si", 0.2531, 0.2492, 0.0867], ["Si", 0.9968, 0.5011, 0.0882], ["Si", 0.2523, 0.7534, 0.0886], ["Si", 0.4956, 0.0024, 0.0875], ["Si", 0.7528, 0.2521, 0.0872], ["Si", 0.498, 0.5031, 0.0869], ["Si", 0.7517, 0.7522, 0.0891], ["Si", 0.1263, 0.38, 0.0453], ["Si", 0.3767, 0.1247, 0.0392], ["Si", 0.1247, 0.882, 0.0476], ["Si", 0.3831, 0.641, 0.0424], ["Si", 0.6297, 0.38, 0.044], ["Si", 0.8785, 0.1353, 0.0398], ["Si", 0.6317, 0.8834, 0.047], ["Si", 0.8729, 0.6285, 0.044], ["Si", 0.0236, 0.2493, 0.9956], ["Si", 0.2162, 0.0225, 0.9991], ["Si", 0.0259, 0.7338, 0.0053], ["Si", 0.2328, 0.5294, 0.0056], ["Si", 0.534, 0.2319, 0.0003], ["Si", 0.7353, 0.0177, 0.9995], ["Si", 0.5325, 0.7531, 0.9984], ["Si", 0.7268, 0.5306, 0.9993], ["Al", 0.867, 0.8483, 0.9231], ["Ti", 0.9187, 0.5318, 0.5431], ["O", 0.6968, 0.08, 0.844], ["O", 0.789, 0.8479, 0.6637], ["O", 0.936, 0.4816, 0.6895], ["O", 0.2276, 0.9531, 0.9526], ["Ti", 0.3858, 0.2533, 0.7821], ["Al", 0.0405, 0.12, 0.679], ["O", 0.7546, 0.4654, 0.5488], ["Al", 0.1244, 0.6203, 0.8636], ["Al", 0.6429, 0.7159, 0.8611], ["O", 0.8626, 0.4342, 0.8704], ["Ti", 0.0877, 0.5593, 0.635], ["Al", 0.6655, 0.5304, 0.594], ["O", 0.9356, 0.694, 0.5414], ["O", 0.9998, 0.6975, 0.6372], ["O", 0.6396, 0.5586, 0.8752], ["O", 0.1323, 0.1178, 0.4586], ["O", 0.9063, 0.1458, 0.7185], ["Ti", 0.3343, 0.7867, 0.8493], ["O", 0.0166, 0.4838, 0.5901], ["O", 0.7184, 0.4339, 0.6326], ["Ti", 0.9244, 0.8016, 0.789], ["Ti", 0.3881, 0.5131, 0.6384], ["Al", 0.3364, 0.7531, 0.613], ["O", 0.2609, 0.8821, 0.6342], ["O", 0.8059, 0.7106, 0.8999], ["O", 0.6202, 0.6272, 0.4578], ["Al", 0.5261, 0.9283, 0.9105], ["O", 0.4722, 0.9627, 0.4863], ["Ti", 0.3296, 0.0967, 0.8812], ["Ti", 0.3612, 0.3652, 0.9259], ["O", 0.3993, 0.9075, 0.7099], ["Ti", 0.1793, 0.7104, 0.7792], ["O", 0.4472, 0.4806, 0.4893], ["O", 0.9795, 0.948, 0.4904], ["O", 0.1791, 0.0452, 0.8602], ["O", 0.4785, 0.7169, 0.8479], ["O", 0.7959, 0.9004, 0.7579], ["Al", 0.5479, 0.4503, 0.8458], ["O", 0.6432, 0.8743, 0.8751], ["Ti", 0.2083, 0.164, 0.5756], ["O", 0.9761, 0.2158, 0.8654], ["O", 0.0288, 0.6943, 0.823], ["O", 0.9506, 0.3771, 0.7762], ["O", 0.3312, 0.2542, 0.4786], ["Al", 0.7798, 0.4483, 0.6814], ["Al", 0.7828, 0.5475, 0.9023], ["O", 0.8785, 0.65, 0.7561], ["O", 0.7894, 0.1927, 0.5696], ["Ti", 0.5702, 0.4181, 0.7383], ["O", 0.3198, 0.0933, 0.7707], ["Al", 0.9963, 0.3592, 0.8956], ["O", 0.4226, 0.1934, 0.8403], ["O", 0.501, 0.5226, 0.5972], ["O", 0.2518, 0.635, 0.8262], ["Al", 0.7135, 0.6471, 0.761], ["O", 0.4808, 0.421, 0.7921], ["O", 0.4462, 0.485, 0.706], ["Ti", 0.7067, 0.9383, 0.8178], ["O", 0.5067, 0.8318, 0.955], ["O", 0.989, 0.9461, 0.9001], ["O", 0.7761, 0.2164, 0.7854], ["O", 0.6045, 0.7586, 0.7283], ["O", 0.7712, 0.7997, 0.4854], ["Ti", 0.2796, 0.9991, 0.6725], ["O", 0.6817, 0.5386, 0.7177], ["O", 0.2111, 0.4765, 0.6758], ["O", 0.4901, 0.309, 0.9579], ["O", 0.6238, 0.6366, 0.9876], ["Al", 0.5794, 0.1735, 0.8628], ["O", 0.7856, 0.4881, 0.9541], ["O", 0.3714, 0.3422, 0.6425], ["O", 0.0512, 0.1546, 0.5598], ["Al", 0.2765, 0.511, 0.7278], ["O", 0.1286, 0.631, 0.9928], ["Ti", 0.3553, 0.9031, 0.5228], ["O", 0.6453, 0.3181, 0.853], ["O", 0.6341, 0.1251, 0.9867], ["O", 0.8696, 0.9114, 0.5713], ["Al", 0.178, 0.9923, 0.7686], ["O", 0.776, 0.9398, 0.9569], ["Ti", 0.0126, 0.0633, 0.8505], ["Ti", 0.2719, 0.2747, 0.6813], ["Al", 0.8919, 0.8392, 0.5185], ["Al", 0.1198, 0.8693, 0.9229], ["O", 0.3236, 0.6702, 0.7403], ["Al", 0.4457, 0.7449, 0.7106], ["Ti", 0.8536, 0.7797, 0.6164], ["O", 0.3801, 0.9219, 0.8827], ["O", 0.2795, 0.2177, 0.9159], ["Ti", 0.7964, 0.362, 0.8176], ["O", 0.249, 0.6113, 0.6112], ["O", 0.2855, 0.3055, 0.5615], ["O", 0.7758, 0.2861, 0.485], ["O", 0.4184, 0.4344, 0.8787], ["O", 0.6406, 0.0343, 0.7097], ["O", 0.7395, 0.6741, 0.6012], ["O", 0.0973, 0.4802, 0.8863], ["Al", 0.9725, 0.5167, 0.7435], ["O", 0.2838, 0.0347, 0.5513], ["O", 0.1026, 0.2495, 0.7078], ["Ti", 0.4801, 0.0388, 0.7407], ["O", 0.5552, 0.2874, 0.5375], ["O", 0.9439, 0.0816, 0.6368], ["O", 0.706, 0.481, 0.7931], ["O", 0.1266, 0.6288, 0.4557], ["O", 0.9973, 0.7934, 0.9568], ["O", 0.7051, 0.3174, 0.7089], ["Ti", 0.4097, 0.3405, 0.5209], ["Ti", 0.7443, 0.1681, 0.7309], ["O", 0.1884, 0.7521, 0.8919], ["O", 0.9742, 0.477, 0.4916], ["O", 0.4262, 0.6919, 0.6571], ["O", 0.2655, 0.8069, 0.4859], ["O", 0.2884, 0.3472, 0.745], ["O", 0.4031, 0.8037, 0.5653], ["O", 0.9918, 0.3093, 0.9496], ["O", 0.0675, 0.851, 0.7635], ["O", 0.5122, 0.0906, 0.9062], ["O", 0.1266, 0.5612, 0.7514], ["O", 0.1452, 0.0073, 0.7085], ["O", 0.3755, 0.1384, 0.691], ["O", 0.0653, 0.1067, 0.7886], ["O", 0.1923, 0.1447, 0.6405], ["Al", 0.0082, 0.2321, 0.7553], ["O", 0.8891, 0.9317, 0.8285], ["Ti", 0.9073, 0.087, 0.5808], ["O", 0.7175, 0.7382, 0.8106], ["Al", 0.7169, 0.3029, 0.5368], ["O", 0.1204, 0.1351, 0.9908], ["O", 0.2676, 0.8621, 0.7982], ["O", 0.6233, 0.1223, 0.4529], ["Al", 0.708, 0.8804, 0.7106], ["O", 0.5547, 0.9706, 0.7855], ["O", 0.2847, 0.4724, 0.9611], ["O", 0.5248, 0.2207, 0.7521]]}, "structure_after_r2scan": {"lattice_angstrom": [[10.88, 0.0, 0.0], [0.0, 10.88, 0.0], [0.0, 0.0, 30.861]], "sites_fractional": [["Si", 0.0244, 0.0144, 0.4445], ["Si", 0.2382, 0.2119, 0.4381], ["Si", 0.0254, 0.5196, 0.4428], ["Si", 0.2246, 0.7344, 0.4411], ["Si", 0.5241, 0.0163, 0.4374], ["Si", 0.7276, 0.227, 0.4392], ["Si", 0.514, 0.5228, 0.444], ["Si", 0.7219, 0.7283, 0.4419], ["Si", 0.1291, 0.3703, 0.4001], ["Si", 0.3761, 0.1137, 0.3927], ["Si", 0.12, 0.8739, 0.3964], ["Si", 0.3734, 0.6277, 0.3988], ["Si", 0.6191, 0.3757, 0.3985], ["Si", 0.8788, 0.1215, 0.3992], ["Si", 0.6262, 0.8696, 0.3952], ["Si", 0.8729, 0.6211, 0.3999], ["Si", 0.9999, 0.2502, 0.3543], ["Si", 0.2467, 0.993, 0.3512], ["Si", 0.9944, 0.7473, 0.3536], ["Si", 0.2507, 0.4981, 0.3544], ["Si", 0.4982, 0.2509, 0.3526], ["Si", 0.7535, 0.9987, 0.3534], ["Si", 0.4965, 0.7493, 0.3525], ["Si", 0.7488, 0.4974, 0.3541], ["Si", 0.125, 0.125, 0.3085], ["Si", 0.375, 0.375, 0.3085], ["Si", 0.125, 0.625, 0.3085], ["Si", 0.375, 0.875, 0.3085], ["Si", 0.625, 0.125, 0.3085], ["Si", 0.875, 0.375, 0.3085], ["Si", 0.625, 0.625, 0.3085], ["Si", 0.875, 0.875, 0.3085], ["Si", 0.0, 0.0, 0.2644], ["Si", 0.25, 0.25, 0.2644], ["Si", 0.0, 0.5, 0.2644], ["Si", 0.25, 0.75, 0.2644], ["Si", 0.5, 0.0, 0.2644], ["Si", 0.75, 0.25, 0.2644], ["Si", 0.5, 0.5, 0.2644], ["Si", 0.75, 0.75, 0.2644], ["Si", 0.125, 0.375, 0.2203], ["Si", 0.375, 0.125, 0.2203], ["Si", 0.125, 0.875, 0.2203], ["Si", 0.375, 0.625, 0.2203], ["Si", 0.625, 0.375, 0.2203], ["Si", 0.875, 0.125, 0.2203], ["Si", 0.625, 0.875, 0.2203], ["Si", 0.875, 0.625, 0.2203], ["Si", 0.0, 0.25, 0.1763], ["Si", 0.25, 0.0, 0.1763], ["Si", 0.0, 0.75, 0.1763], ["Si", 0.25, 0.5, 0.1763], ["Si", 0.5, 0.25, 0.1763], ["Si", 0.75, 0.0, 0.1763], ["Si", 0.5, 0.75, 0.1763], ["Si", 0.75, 0.5, 0.1763], ["Si", 0.125, 0.125, 0.1322], ["Si", 0.375, 0.375, 0.1322], ["Si", 0.125, 0.625, 0.1322], ["Si", 0.375, 0.875, 0.1322], ["Si", 0.625, 0.125, 0.1322], ["Si", 0.875, 0.375, 0.1322], ["Si", 0.625, 0.625, 0.1322], ["Si", 0.875, 0.875, 0.1322], ["Si", 0.9947, 0.0043, 0.0876], ["Si", 0.2536, 0.2479, 0.0864], ["Si", 0.9982, 0.4996, 0.0883], ["Si", 0.2529, 0.7519, 0.0885], ["Si", 0.4964, 0.0013, 0.0873], ["Si", 0.7524, 0.2509, 0.0872], ["Si", 0.4975, 0.5022, 0.0871], ["Si", 0.7511, 0.7527, 0.0892], ["Si", 0.1262, 0.3771, 0.0448], ["Si", 0.3756, 0.121, 0.0384], ["Si", 0.1242, 0.8774, 0.0466], ["Si", 0.3812, 0.6374, 0.0419], ["Si", 0.6262, 0.3767, 0.044], ["Si", 0.8767, 0.1312, 0.0398], ["Si", 0.63, 0.8808, 0.046], ["Si", 0.8716, 0.6264, 0.0447], ["Si", 0.0231, 0.2424, 0.9972], ["Si", 0.2156, 0.0171, 0.9981], ["Si", 0.0249, 0.7275, 0.0053], ["Si", 0.2321, 0.5257, 0.0047], ["Si", 0.5328, 0.2276, 0.9996], ["Si", 0.7337, 0.015, 0.9987], ["Si", 0.5299, 0.7485, 0.9985], ["Si", 0.7242, 0.5283, 0.0013], ["Al", 0.8634, 0.8421, 0.9234], ["Ti", 0.9231, 0.5298, 0.5409], ["O", 0.6831, 0.073, 0.8351], ["O", 0.7814, 0.8362, 0.6635], ["O", 0.9121, 0.409, 0.711], ["O", 0.2248, 0.9524, 0.9497], ["Ti", 0.3602, 0.2251, 0.7824], ["Al", 0.0374, 0.1014, 0.6782], ["O", 0.7617, 0.4527, 0.5502], ["Al", 0.1226, 0.6061, 0.8636], ["Al", 0.64, 0.7063, 0.8635], ["O", 0.8623, 0.424, 0.8762], ["Ti", 0.1136, 0.5838, 0.6227], ["Al", 0.684, 0.5216, 0.5965], ["O", 0.9481, 0.6888, 0.5332], ["O", 0.0084, 0.7099, 0.6314], ["O", 0.637, 0.5477, 0.8769], ["O", 0.1327, 0.116, 0.4563], ["O", 0.8962, 0.1265, 0.7114], ["Ti", 0.3287, 0.7744, 0.8495], ["O", 0.0305, 0.4876, 0.585], ["O", 0.7443, 0.4429, 0.638], ["Ti", 0.9156, 0.7837, 0.7906], ["Ti", 0.3913, 0.5121, 0.637], ["Al", 0.3574, 0.7552, 0.608], ["O", 0.269, 0.8753, 0.6291], ["O", 0.7975, 0.7043, 0.9006], ["O", 0.6205, 0.6236, 0.4565], ["Al", 0.5192, 0.9195, 0.9096], ["O", 0.4744, 0.9619, 0.4833], ["Ti", 0.3191, 0.0857, 0.8834], ["Ti", 0.359, 0.3589, 0.9253], ["O", 0.3954, 0.8899, 0.7085], ["Ti", 0.1754, 0.698, 0.779], ["O", 0.448, 0.4744, 0.4884], ["O", 0.9773, 0.9487, 0.4886], ["O", 0.1717, 0.0437, 0.858], ["O", 0.4733, 0.7057, 0.8504], ["O", 0.7876, 0.8856, 0.7585], ["Al", 0.5495, 0.4398, 0.8465], ["O", 0.6361, 0.8677, 0.8738], ["Ti", 0.2122, 0.156, 0.5758], ["O", 0.9645, 0.2054, 0.8656], ["O", 0.0224, 0.6746, 0.8227], ["O", 0.9705, 0.3637, 0.7898], ["O", 0.3332, 0.2476, 0.4769], ["Al", 0.7671, 0.4167, 0.6901], ["Al", 0.7793, 0.5394, 0.9051], ["O", 0.8714, 0.6377, 0.7548], ["O", 0.7937, 0.1822, 0.5681], ["Ti", 0.5358, 0.3943, 0.7352], ["O", 0.296, 0.075, 0.7677], ["Al", 0.9969, 0.3474, 0.8974], ["O", 0.4099, 0.1773, 0.8389], ["O", 0.5183, 0.5059, 0.602], ["O", 0.2485, 0.6227, 0.8258], ["Al", 0.7079, 0.6216, 0.7645], ["O", 0.5008, 0.437, 0.7898], ["O", 0.4327, 0.4955, 0.7004], ["Ti", 0.6979, 0.9226, 0.816], ["O", 0.5018, 0.8237, 0.9541], ["O", 0.9869, 0.9357, 0.8985], ["O", 0.802, 0.2129, 0.7783], ["O", 0.6021, 0.7347, 0.7278], ["O", 0.7686, 0.7988, 0.4842], ["Ti", 0.2795, 0.977, 0.6727], ["O", 0.6654, 0.5033, 0.7258], ["O", 0.1941, 0.5188, 0.6701], ["O", 0.4887, 0.3015, 0.9561], ["O", 0.6229, 0.6338, 0.9868], ["Al", 0.5704, 0.1627, 0.8597], ["O", 0.7844, 0.4822, 0.9567], ["O", 0.3382, 0.3454, 0.6457], ["O", 0.0568, 0.1491, 0.5579], ["Al", 0.2636, 0.5091, 0.7226], ["O", 0.1268, 0.6259, 0.9904], ["Ti", 0.3621, 0.9013, 0.5204], ["O", 0.6417, 0.3047, 0.8507], ["O", 0.6329, 0.1219, 0.9848], ["O", 0.8715, 0.9025, 0.5688], ["Al", 0.1564, 0.9758, 0.7668], ["O", 0.774, 0.9388, 0.9554], ["Ti", 0.0037, 0.0539, 0.8493], ["Ti", 0.2644, 0.2467, 0.6829], ["Al", 0.8937, 0.8345, 0.5158], ["Al", 0.1159, 0.8603, 0.9229], ["O", 0.3137, 0.6639, 0.7391], ["Al", 0.4437, 0.7272, 0.7099], ["Ti", 0.8558, 0.7808, 0.616], ["O", 0.3723, 0.9116, 0.8818], ["O", 0.2739, 0.2127, 0.9157], ["Ti", 0.8108, 0.349, 0.8226], ["O", 0.2727, 0.615, 0.5993], ["O", 0.2925, 0.2954, 0.561], ["O", 0.779, 0.2803, 0.4837], ["O", 0.4147, 0.4175, 0.8759], ["O", 0.6329, 0.0153, 0.711], ["O", 0.7557, 0.668, 0.5951], ["O", 0.1019, 0.4632, 0.885], ["Al", 0.9657, 0.4968, 0.7536], ["O", 0.2872, 0.0294, 0.5498], ["O", 0.0992, 0.2274, 0.7102], ["Ti", 0.4723, 0.0245, 0.7426], ["O", 0.5594, 0.2801, 0.5357], ["O", 0.9512, 0.0607, 0.6329], ["O", 0.7448, 0.4779, 0.8007], ["O", 0.1267, 0.6264, 0.4545], ["O", 0.9935, 0.7877, 0.9566], ["O", 0.6704, 0.2856, 0.704], ["Ti", 0.4132, 0.3318, 0.5193], ["Ti", 0.7382, 0.1492, 0.7282], ["O", 0.1822, 0.7421, 0.8912], ["O", 0.9757, 0.4682, 0.4897], ["O", 0.4303, 0.6899, 0.654], ["O", 0.2662, 0.8042, 0.4856], ["O", 0.2983, 0.3428, 0.7389], ["O", 0.427, 0.8072, 0.5614], ["O", 0.9912, 0.2998, 0.9508], ["O", 0.0567, 0.8327, 0.763], ["O", 0.5068, 0.0811, 0.9039], ["O", 0.1209, 0.547, 0.7516], ["O", 0.1372, 0.9846, 0.7061], ["O", 0.3758, 0.1194, 0.6885], ["O", 0.0427, 0.0881, 0.7869], ["O", 0.1885, 0.1293, 0.6399], ["Al", 0.9761, 0.2236, 0.7548], ["O", 0.88, 0.9149, 0.829], ["Ti", 0.9138, 0.0769, 0.5777], ["O", 0.7087, 0.7231, 0.8113], ["Al", 0.7216, 0.2943, 0.5358], ["O", 0.1197, 0.129, 0.9899], ["O", 0.2554, 0.8492, 0.7984], ["O", 0.6239, 0.1217, 0.4499], ["Al", 0.7006, 0.8613, 0.7115], ["O", 0.5395, 0.9429, 0.7857], ["O", 0.2866, 0.4712, 0.9597], ["O", 0.5092, 0.2058, 0.7563]]}, "definitions": "The barrier for holes is the channel's valence edge less the insulator's, and that for electrons is the insulator's conduction edge less the channel's. By our own rule, the glass's valence edge passes over one filled level for every 20 anions, which in oxides usually puts it 0.2 to 0.7 eV under the highest, and with nitrogen can put it further. Its conduction edge passes over up to as many empty levels that are spread over fewer than ten atoms.", "notes_on_the_results": {"why_null": "Most of this design's stacks have no gap, so charge can cross their interfaces and pin the line-up. The mean barriers are left null, as are those of each stack with no gap."}, "run_times": ["r²SCAN and HSE06 on the channel's crystal in our DFT code (8 atoms): 26 s on 16 vCPUs (Intel Xeon).", "melt, quench and vibrations of the glass with PET-MAD, 6 runs (110 atoms): 818 to 1,363 s each on 4 vCPUs (Intel Xeon).", "r²SCAN relaxation of the glass in our DFT code, 6 runs (110 atoms): 114 to 442 s each on 16 vCPUs (AMD EPYC, Intel Xeon).", "levels of the glass in our DFT code, once with HSE06 and twice with dielectric-dependent PBE0, 6 runs (110 atoms): 258 to 387 s each on 16 vCPUs (AMD EPYC, Intel Xeon).", "melt and quench of the insulator on the channel with PET-MAD, 10 runs (225 atoms): 564 to 2,998 s each on 16 vCPUs (AMD EPYC, Intel Xeon).", "r²SCAN relaxation of the stack in our DFT code, 10 runs (225 atoms): 128 to 226 s each on 16 vCPUs (AMD EPYC, Intel Xeon)."]}